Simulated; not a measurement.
{"material": "amorphous SiO₂/largely crystalline HfO₂ with an oxide layer of 75% Ge and 25% Dy", "family": "dipole layers between amorphous silica and largely crystalline hafnia", "design": {"dopant": "Dy", "codopant": "Ge", "share": 75}, "added_cations_1e14_per_cm2": {"Dy": 1.81, "Ge": 5.44}, "method": "Learned potentials made this structure. NEP89 quenched the two films, and PET-MAD relaxed them, and then, with every mass set to 25 u, melted the middle of the stack at 5000 K, held it at 3200 K for 4.5 ps, cooled it to 1400 K in 9 ps and then to 100 K, and relaxed it. r²SCAN in our DFT code at 500 eV (PAW, Γ point, dipole correction) then relaxed it for up to 12 steps, towards 0.12 eV/Å. Atoms tagged 0 stayed where the potentials put them, and those tagged 2 moved as one body. The undoped stacks' and crystalline oxides' values were calculated beforehand in our DFT code, with the same PAW files. A threshold shift is the vacuum step of a blank, which is the same stack with a layer of HfO₂, less this stack's. The learned potential is poor for open 4f shells, so it melted Y in place of Dy, and only the DFT relaxation tells the two apart. There Dy is trivalent, with its 4f electrons held in the core, so their levels are left out of the gap.", "check_against_measurements": "This method missed its check: for six elements, differences between mean shifts were 0.32 V off, where 0.25 was allowed and predicting no change gives 0.44. That supports a large change's direction, and not its size. The other quantities are unchecked. Measured with Dy alone, in other stacks: about −0.25 V from a 1 nm cap, of which an unknown share reached the interface (Van Elshocht et al., Journal of Vacuum Science and Technology B 27, 209, 2009). No measured shift was compared for Ge.", "limits": "There is no silicon channel, gate metal or fixed charge, and the layer was put at the interface by hand. The potentials have no explicit long-range electrostatics. PET-MAD's energies favour large dipoles more than r²SCAN's do, so it probably exaggerates differences between layers. The slab's free faces can set its gap. The melt's height is fixed by an assumed volume for each oxide, which the added thickness mostly repeats.", "note": "This is one small glass. Its step scatters from glass to glass by 0.6 to 1.2 V, depending on the layer, so only the mean of many is a prediction. A state's shares are as our DFT code divides it among the atoms, and another division would give other shares.", "caution": "Some of these results are doubtful; see the notes after them.", "zero_of_the_shifts": "The blank only adds HfO₂ to HfO₂, which should shift nothing, yet its vacuum step lies 0.26 ± 0.05 V from that of the stack with no layer, for an unknown cause. So the zero of these shifts is unsure by about that much, and those from the blank were mostly more negative than the measured ones. This layer's mean shift is negative from the blank and positive from the stack with no layer, so the calculation doesn't show which way it moves a threshold.", "threshold_shift_of_all_cells_V": {"mean": -0.14, "standard_error": 0.072, "cells": 127, "mean_from_the_stack_with_no_layer": 0.128}, "r2SCAN": {"vacuum_step_hafnia_less_silica_eV": -2.191, "slab_gap_eV": 4.184, "highest_filled_state_shares": {"Si": 0.03, "O": 0.94, "Hf": 0.0, "Ge": 0.0, "Dy": 0.02}, "lowest_empty_state_shares": {"Si": 0.0, "O": 0.42, "Hf": 0.52, "Ge": 0.05, "Dy": 0.0}, "threshold_shift_V": 0.259, "largest_force_left_eV_per_angstrom": 0.105, "dopants": {"Dy": {"effective_coordination_number": 4.82, "oxygen_bond_angstrom": 2.261, "share_of_its_oxygens_on_Si": 0.25, "share_of_its_oxygens_on_Hf": 0.62}, "Ge": {"effective_coordination_number": 4.13, "oxygen_bond_angstrom": 1.76, "share_of_its_oxygens_on_Si": 0.13, "share_of_its_oxygens_on_Hf": 0.74}}, "Si_O_Si_bridges": 46, "oxygens_on_one_Si": 5, "O_O_bonds": 0}, "structure_from_the_learned_potentials": {"cell_angstrom": [10.5, 10.5, 29.0], "elements": "Si O O O O Si Si O O O Si O Si O O Si Si O Si Si O O O O O O O Si O O Si O O O O O O O Si O Si Si O O Si O Si O O O O Si O O O O Si O O O Si O O Si O O Si O O Si Si Si O Hf Hf O O O O O O O O Hf O Hf O O O O O Hf O Hf O Hf O O O O O Hf Hf O O Hf Hf O O O O O Hf Hf O O O O Hf Hf O O O O Hf Hf O O O O Hf Hf O O Hf Hf O Hf Hf O O O Hf O O Ge Ge O O O O O Ge O O Dy Ge O O Ge Dy Ge O O O O O", "tags": "00000101101101110010101010110010110000110110010101101101111000011010010022122212111111222121212112212111221211122211112212211211122222211221221111111111111111111111111", "positions_angstrom": [[2.89, 8.423, 5.729], [7.888, 6.806, 6.077], [8.286, 2.009, 7.055], [9.665, 8.575, 5.581], [4.387, 8.602, 5.153], [9.06, 2.733, 11.339], [6.776, 9.222, 8.61], [4.26, 3.6, 9.524], [0.495, 4.885, 12.72], [8.072, 8.752, 7.746], [1.081, 8.938, 11.08], [0.339, 5.544, 10.197], [1.938, 3.24, 6.796], [7.123, 10.424, 9.627], [8.83, 7.103, 13.527], [9.248, 5.381, 9.854], [1.843, 8.073, 8.27], [3.144, 2.26, 6.316], [8.774, 7.564, 11.971], [1.388, 6.0, 6.271], [5.91, 2.025, 10.558], [4.971, 0.527, 5.564], [2.358, 9.029, 12.123], [1.742, 9.541, 5.372], [8.666, 3.935, 10.319], [8.966, 5.626, 8.265], [8.511, 6.436, 10.845], [10.274, 3.837, 13.696], [0.643, 9.047, 7.729], [0.4, 2.81, 6.492], [0.684, 1.294, 9.95], [2.182, 4.626, 6.033], [4.724, 7.619, 11.808], [5.276, 3.081, 16.55], [7.006, 9.18, 5.319], [5.868, 2.868, 6.008], [1.496, 6.551, 7.802], [10.315, 5.756, 5.973], [3.22, 7.647, 12.432], [6.15, 8.059, 9.601], [8.16, 8.385, 6.152], [6.759, 0.751, 11.135], [8.314, 1.345, 11.164], [10.125, 0.452, 6.101], [8.85, 5.644, 6.642], [2.296, 1.604, 9.916], [0.329, 9.528, 6.191], [1.847, 8.187, 9.85], [4.987, 1.571, 8.067], [8.954, 3.221, 12.914], [2.34, 6.437, 11.884], [9.874, 1.693, 7.073], [0.546, 10.355, 10.625], [5.451, 10.026, 11.387], [2.157, 7.042, 5.293], [7.4, 8.454, 11.896], [5.939, 8.477, 11.146], [2.304, 4.027, 11.015], [10.249, 8.208, 11.648], [5.635, 9.435, 7.483], [4.702, 1.822, 6.475], [6.578, 3.609, 8.369], [3.113, 8.473, 7.346], [1.357, 5.235, 11.424], [0.104, 2.41, 10.961], [1.97, 3.516, 8.381], [2.738, 3.173, 9.744], [10.328, 1.296, 8.558], [8.047, 4.34, 6.178], [5.509, 2.67, 9.156], [7.188, 3.207, 6.9], [5.518, 9.542, 5.87], [3.559, 2.069, 22.019], [0.058, 0.598, 23.412], [6.142, 9.23, 16.556], [7.054, 2.068, 22.023], [5.303, 4.556, 23.789], [5.309, 6.997, 23.84], [8.124, 2.983, 16.329], [5.31, 9.805, 23.785], [3.4, 7.797, 14.026], [8.887, 0.628, 19.474], [7.207, 0.704, 17.35], [3.519, 9.398, 19.519], [2.127, 0.446, 15.221], [9.058, 1.731, 17.716], [0.055, 4.596, 21.832], [0.053, 7.32, 22.026], [0.064, 9.847, 21.828], [8.836, 8.699, 20.204], [1.811, 9.802, 23.783], [7.01, 10.111, 19.708], [3.556, 4.597, 21.833], [1.548, 7.343, 18.28], [0.056, 2.071, 22.026], [8.676, 7.333, 18.571], [1.619, 8.49, 20.184], [3.557, 7.317, 22.029], [8.804, 4.556, 23.787], [2.182, 9.333, 17.81], [7.061, 7.316, 22.02], [8.979, 4.764, 16.707], [10.456, 4.706, 19.683], [2.0, 0.432, 20.116], [1.811, 1.744, 23.835], [3.559, 0.598, 23.41], [3.724, 5.525, 19.717], [8.802, 7.0, 23.847], [8.767, 6.047, 20.232], [5.03, 7.73, 16.138], [8.606, 3.5, 20.153], [3.563, 9.842, 21.828], [7.057, 5.85, 23.416], [8.805, 3.186, 22.314], [10.044, 3.559, 17.986], [5.367, 8.902, 20.274], [10.284, 8.67, 18.093], [0.641, 2.498, 13.97], [7.056, 0.6, 23.414], [8.806, 8.436, 22.311], [5.599, 4.738, 19.912], [1.804, 4.552, 23.788], [8.81, 9.809, 23.779], [3.607, 7.373, 19.003], [0.82, 10.051, 16.391], [1.806, 8.433, 22.311], [1.679, 5.817, 19.789], [4.814, 10.017, 17.977], [9.913, 4.666, 15.004], [5.304, 1.749, 23.842], [5.306, 3.188, 22.314], [5.31, 8.434, 22.313], [1.8, 6.995, 23.841], [7.057, 9.846, 21.831], [0.052, 5.848, 23.417], [5.296, 1.498, 17.777], [5.991, 1.344, 19.62], [1.807, 3.186, 22.312], [3.554, 5.848, 23.419], [1.487, 3.211, 20.06], [8.804, 1.749, 23.841], [7.058, 4.594, 21.832], [0.088, 9.949, 19.724], [7.714, 9.262, 15.153], [7.193, 8.644, 18.2], [1.916, 1.829, 19.08], [3.636, 6.91, 15.527], [5.522, 0.33, 15.406], [0.575, 1.036, 18.144], [6.613, 0.953, 12.896], [9.636, 0.708, 16.102], [10.322, 6.069, 18.082], [8.958, 7.984, 15.042], [8.549, 6.886, 16.355], [2.19, 6.922, 16.462], [4.567, 0.269, 13.419], [3.855, 4.049, 16.427], [0.039, 8.69, 15.198], [7.599, 5.413, 18.193], [7.384, 4.836, 19.935], [7.62, 1.119, 14.895], [2.214, 2.106, 14.605], [3.493, 2.049, 13.459], [3.477, 4.769, 17.972], [2.392, 3.208, 15.951], [3.406, 1.946, 18.28], [4.11, 5.272, 15.189]]}, "structure_after_r2SCAN": {"cell_angstrom": [10.5, 10.5, 29.0], "elements": "Si O O O O Si Si O O O Si O Si O O Si Si O Si Si O O O O O O O Si O O Si O O O O O O O Si O Si Si O O Si O Si O O O O Si O O O O Si O O O Si O O Si O O Si O O Si Si Si O Hf Hf O O O O O O O O Hf O Hf O O O O O Hf O Hf O Hf O O O O O Hf Hf O O Hf Hf O O O O O Hf Hf O O O O Hf Hf O O O O Hf Hf O O O O Hf Hf O O Hf Hf O Hf Hf O O O Hf O O Ge Ge O O O O O Ge O O Dy Ge O O Ge Dy Ge O O O O O", "tags": "00000101101101110010101010110010110000110110010101101101111000011010010022122212111111222121212112212111221211122211112212211211122222211221221111111111111111111111111", "positions_angstrom": [[2.89, 8.423, 5.729], [7.888, 6.806, 6.077], [8.286, 2.009, 7.055], [9.665, 8.575, 5.581], [4.387, 8.602, 5.153], [9.032, 2.683, 11.286], [6.776, 9.222, 8.61], [4.264, 3.581, 9.523], [0.583, 4.776, 12.755], [8.072, 8.752, 7.746], [1.042, 8.899, 11.085], [0.305, 5.459, 10.218], [1.938, 3.24, 6.796], [7.131, 10.406, 9.63], [8.796, 6.869, 13.416], [9.227, 5.315, 9.827], [1.843, 8.073, 8.27], [3.144, 2.26, 6.316], [8.733, 7.476, 11.913], [1.388, 6.0, 6.271], [5.914, 2.001, 10.552], [4.971, 0.527, 5.564], [2.31, 8.953, 12.158], [1.742, 9.541, 5.372], [8.637, 3.86, 10.241], [8.966, 5.626, 8.265], [8.464, 6.383, 10.771], [10.275, 3.701, 13.625], [0.643, 9.047, 7.729], [0.4, 2.81, 6.492], [0.684, 1.26, 9.942], [2.182, 4.626, 6.033], [4.686, 7.596, 11.779], [5.24, 2.686, 16.294], [7.006, 9.18, 5.319], [5.868, 2.868, 6.008], [1.496, 6.551, 7.802], [10.315, 5.756, 5.973], [3.18, 7.562, 12.396], [6.159, 8.028, 9.57], [8.16, 8.385, 6.152], [6.73, 0.704, 11.122], [8.289, 1.289, 11.202], [10.125, 0.452, 6.101], [8.85, 5.644, 6.642], [2.294, 1.56, 9.875], [0.329, 9.528, 6.191], [1.832, 8.18, 9.854], [4.987, 1.571, 8.067], [8.924, 3.241, 12.827], [2.315, 6.376, 11.8], [9.874, 1.693, 7.073], [0.543, 10.335, 10.651], [5.416, 9.973, 11.316], [2.157, 7.042, 5.293], [7.362, 8.379, 11.892], [5.917, 8.426, 11.108], [2.313, 3.946, 11.011], [10.194, 8.171, 11.63], [5.635, 9.435, 7.483], [4.702, 1.822, 6.475], [6.578, 3.609, 8.369], [3.113, 8.473, 7.346], [1.352, 5.14, 11.409], [0.087, 2.375, 10.945], [1.97, 3.516, 8.381], [2.749, 3.126, 9.721], [10.328, 1.296, 8.558], [8.047, 4.34, 6.178], [5.519, 2.662, 9.155], [7.188, 3.207, 6.9], [5.518, 9.542, 5.87], [3.57, 1.676, 21.862], [0.069, 0.206, 23.255], [6.146, 8.853, 16.427], [7.065, 1.676, 21.867], [5.314, 4.163, 23.632], [5.32, 6.605, 23.683], [8.107, 2.655, 16.226], [5.321, 9.413, 23.628], [3.378, 7.604, 13.993], [8.867, 0.244, 19.35], [7.19, 0.383, 17.227], [3.529, 9.007, 19.36], [2.046, 0.203, 15.096], [9.039, 1.396, 17.623], [0.066, 4.204, 21.675], [0.064, 6.927, 21.87], [0.074, 9.455, 21.671], [8.859, 8.31, 20.068], [1.822, 9.41, 23.626], [6.974, 9.789, 19.563], [3.567, 4.205, 21.676], [1.539, 6.975, 18.12], [0.067, 1.679, 21.869], [8.657, 6.994, 18.45], [1.613, 8.105, 20.022], [3.568, 6.925, 21.872], [8.815, 4.164, 23.63], [2.18, 8.97, 17.647], [7.072, 6.923, 21.864], [8.938, 4.437, 16.61], [10.469, 4.344, 19.531], [2.027, 0.051, 19.965], [1.822, 1.352, 23.678], [3.57, 0.206, 23.253], [3.744, 5.15, 19.541], [8.813, 6.608, 23.69], [8.769, 5.654, 20.1], [5.07, 7.325, 16.029], [8.597, 3.09, 19.988], [3.574, 9.45, 21.672], [7.068, 5.457, 23.259], [8.816, 2.794, 22.157], [10.04, 3.219, 17.851], [5.377, 8.521, 20.123], [10.28, 8.316, 17.954], [0.543, 2.286, 13.858], [7.066, 0.208, 23.258], [8.817, 8.043, 22.155], [5.601, 4.3, 19.797], [1.815, 4.16, 23.631], [8.821, 9.416, 23.623], [3.612, 7.003, 18.857], [0.802, 9.739, 16.27], [1.817, 8.041, 22.154], [1.706, 5.409, 19.592], [4.807, 9.645, 17.834], [9.944, 4.474, 14.972], [5.315, 1.357, 23.685], [5.316, 2.796, 22.157], [5.32, 8.041, 22.156], [1.811, 6.602, 23.684], [7.068, 9.453, 21.674], [0.063, 5.456, 23.26], [5.245, 1.13, 17.573], [5.91, 0.985, 19.455], [1.818, 2.794, 22.155], [3.564, 5.455, 23.262], [1.49, 2.822, 19.913], [8.815, 1.356, 23.684], [7.069, 4.201, 21.676], [0.088, 9.571, 19.586], [7.713, 8.967, 15.059], [7.197, 8.331, 18.076], [1.922, 1.448, 18.931], [3.655, 6.572, 15.389], [5.483, -0.015, 15.342], [0.548, 0.673, 18.043], [6.55, 0.825, 12.88], [9.611, 0.38, 16.012], [10.299, 5.727, 17.961], [8.945, 7.681, 14.954], [8.495, 6.587, 16.258], [2.215, 6.529, 16.335], [4.511, 0.059, 13.357], [3.86, 3.717, 16.21], [0.036, 8.35, 15.111], [7.554, 5.08, 18.077], [7.388, 4.446, 19.796], [7.577, 0.841, 14.856], [2.113, 1.859, 14.471], [3.406, 1.808, 13.342], [3.595, 4.428, 17.784], [2.335, 2.957, 15.812], [3.358, 1.588, 18.049], [4.115, 4.945, 14.975]]}, "notes_on_the_results": {"known_limit": "Where our DFT code holds a lanthanide's 4f shell in the core, it uses pslibrary's PAW files with an added f projector. That projector was set by agreement with VASP, so a repeat in VASP isn't wholly independent. "}, "run_times": ["melt and quench of 2 cells with the learned potential PET-MAD, 64 runs (167 atoms): 2,056 to 4,812 s each on 4 vCPUs (AMD EPYC, Intel Xeon).", "r²SCAN relaxation in our DFT code, 127 runs (167 atoms): 103 to 2,742 s each on 16 vCPUs (AMD EPYC, Intel Xeon).", "HSE06 single point in our DFT code, 4 runs (167 atoms): 572 to 2,752 s each on 16 vCPUs (AMD EPYC, Intel Xeon)."]}